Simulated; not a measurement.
{"formula": "Ca2PoI2", "space_group": "P-3m1", "property": "electric field gradients and quadrupole couplings", "method": {"name": "r²SCAN+rVV10", "program": "dft", "known_error": "In our tests on 74 crystals, 83 quadrupole couplings of various elements lay typically 10% from the measured ones, and within 25% four times in five, though small ones can be far off."}, "notes": ["The gradients are for atoms at rest. Vzz is the tensor's principal value of largest size. A coupling is the size of eQVzz/h, for the isotope's tabulated quadrupole moment Q (Stone, IAEA, INDC(NDS)-0833, 2021).", "Spin–orbit coupling is left out, which can move the gradients at and beside Po and I. In our tests it moved some heavy elements' by next to nothing, and Bi's in Bi₂Se₃ by over half.", "We haven't compared a gradient at Po with measurement, so the known error doesn't cover it.", "The remaining notes are on the crystal's structure and ground state.", "Nearly all the compounds of Po from which the hull is built are copies of like elements' compounds, so a missing competing phase is likelier than usual.", "Without spin–orbit coupling, the gap in r²SCAN+rVV10 of a compound of Pb, Bi or Po can be far wider than the real one, as it is in PbTe and Bi₂Te₃.", "With spin–orbit coupling a gap in r²SCAN+rVV10 is usually too narrow, so it needn't be nearer the real one than the gap without."], "values": {"sites": {"Ca": {"Vzz_1e21_V_per_m2": 0.114, "asymmetry": 0.0, "isotope": "43Ca", "quadrupole_coupling_size_MHz": 0.112, "highest_NQR_line_MHz": 0.024}, "Po": {"Vzz_1e21_V_per_m2": 1.17, "asymmetry": 0.0}, "I": {"Vzz_1e21_V_per_m2": -3.05, "asymmetry": 0.0, "Vzz_axis": "along c", "isotope": "127I", "quadrupole_coupling_size_MHz": 50.8, "highest_NQR_line_MHz": 15.2}}}, "structure": {"cell": {"a": 4.535, "c": 10.709}, "sites": [["Ca", "2d", "1/3", "2/3", 0.1782], ["Po", "1a", 0, 0, 0], ["I", "2d", "1/3", "2/3", 0.6604]], "relaxed_in": "r²SCAN+rVV10", "starting_structure": "a guess, made by putting other elements into another crystal's structure, with its cell estimated from like compounds, by learned potentials and a fit to DFT's volumes"}, "ground_state": {"method": "r²SCAN+rVV10", "program": "dft", "energy_above_hull_meV_per_atom": 5, "magnetic_order": "none"}, "notes_on_the_results": {"notes": ["By Löwdin's projections, I's p orbital along the axis of Vzz holds 1.82 electrons, and the two across it 1.80 each on average. These counts move charge from anions to cations, so they compare only between sites with like neighbours, and to about 0.03 electron. In our tests an imbalance of under 0.2 electron followed the gradient poorly.", "The remaining notes are on the crystal's structure and ground state.", "The crystal's relaxation began in space group C2/m with 5 atoms in the primitive cell, and ended within 0.03 Å of the higher symmetry of space group P-3m1."]}, "run_times": {"this_property": ["r²SCAN+rVV10 single point with electric field gradients (5 atoms, 192 k-points): 30 s on 4 vCPUs (Intel Xeon).", "r²SCAN+rVV10 single point (5 atoms, 192 k-points): 44 s on 4 vCPUs (Intel Xeon).", "Together these used 4.9 vCPU-minutes."]}}